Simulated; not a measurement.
{"series": "Core levels after a step on bare Ir(111): a precursor of Mo dissociates at its bond to Cl", "what_changes": "the rest of the precursor", "about": "These values are gathered from the members' own records, and the series may have further members that aren't given here. A pair of members is compared in the methods that have both. The methods disagree on it if two put it in opposite orders, each by more than any stated margin, and it's otherwise too close to tell if one is within that margin. Signs are counted likewise. A percentage is null where the mean size is within the margin. Agreement between methods doesn't show that they're right.", "quantities": [{"quantity": "Mo 3d5/2 binding energy from the Fermi level, in eV", "methods_and_checks": ["Plane-wave PAW DFT in VASP 6.6.1, as the difference of total energies with and without a core hole, corrected on a surface for the hole's periodic images. Each functional takes the same structure, which r²SCAN+rVV10 in our DFT code relaxed, mostly from a learned potential's proposal. Each element's binding energies are tied to one measured line, so the functionals' agreement on their size shows little, and it's their changes between members that test them. The runs have a frozen core, and on our test molecules r²SCAN's 2p shifts of Al, Si, P and S were on average 6 to 7% larger than all-electron PySCF's, by up to 0.6 eV, and some metals' were off by as large a share or more. A small shift whose initial- and final-state parts nearly cancel can be off by a larger one. A member with unlike atoms of an element gives the sort that its note names. Unless the quantity names an element, that atom can be of another element from one member to the next, as the one that binds comes first. Outside metals each face has its own zero, its vacuum level, so a change of binding energy between faces includes that of their potentials, and spectra wouldn't show it as it stands. Members can differ in their site and coverage, and their own records have the known errors."], "members": [{"member": "MoCl₅", "note": "3d5/2 of Mo in Cl4Mo, bonded to 4 Cl, and to 2 Ir of the surface; its own record has a doubt; its sort is unchecked against measurements", "r²SCAN": 228.79, "RPBE": 228.72, "PBEsol": 228.7}, {"member": "MoO₂Cl₂", "note": "3d5/2 of Mo in ClMoO2, bonded to 2 O and Cl, and to Ir of the surface; its sort is unchecked against measurements", "r²SCAN": 229.67, "RPBE": 229.48, "PBEsol": 229.45}], "agreement": {"margin": 0.1, "all methods": {"on_each_member's_sign": {"agree": 2, "disagree": 0}, "on_each_pair's_order": {"agree": 1, "disagree": 0}}, "RPBE against r²SCAN": {"on_each_member's_sign": {"agree": 2, "disagree": 0}, "on_each_pair's_order": {"agree": 1, "disagree": 0}, "mean_difference": -0.13, "mean_absolute_difference_as_percent_of_the_mean_size": 0.1, "mean_absolute_difference_in_changes_between_members_as_percent_of_their_mean_size": 13.6}, "PBEsol against r²SCAN": {"on_each_member's_sign": {"agree": 2, "disagree": 0}, "on_each_pair's_order": {"agree": 1, "disagree": 0}, "mean_difference": -0.155, "mean_absolute_difference_as_percent_of_the_mean_size": 0.1, "mean_absolute_difference_in_changes_between_members_as_percent_of_their_mean_size": 14.8}}}, {"quantity": "Cl 2p3/2 binding energy from the Fermi level, in eV", "methods_and_checks": ["Plane-wave PAW DFT in VASP 6.6.1, as the difference of total energies with and without a core hole, corrected on a surface for the hole's periodic images. Each functional takes the same structure, which r²SCAN+rVV10 in our DFT code relaxed, mostly from a learned potential's proposal. Each element's binding energies are tied to one measured line, so the functionals' agreement on their size shows little, and it's their changes between members that test them. The runs have a frozen core, and on our test molecules r²SCAN's 2p shifts of Al, Si, P and S were on average 6 to 7% larger than all-electron PySCF's, by up to 0.6 eV, and some metals' were off by as large a share or more. A small shift whose initial- and final-state parts nearly cancel can be off by a larger one. A member with unlike atoms of an element gives the sort that its note names. Unless the quantity names an element, that atom can be of another element from one member to the next, as the one that binds comes first. Outside metals each face has its own zero, its vacuum level, so a change of binding energy between faces includes that of their potentials, and spectra wouldn't show it as it stands. Members can differ in their site and coverage, and their own records have the known errors."], "members": [{"member": "MoCl₅", "note": "2p3/2 of Cl, bonded to 3 Ir of the surface; its sort is unchecked against measurements", "r²SCAN": 198.66, "RPBE": 198.75, "PBEsol": 198.81}, {"member": "MoO₂Cl₂", "note": "2p3/2 of Cl, bonded to 3 Ir of the surface; its sort is unchecked against measurements", "r²SCAN": 198.71, "RPBE": 198.8, "PBEsol": 198.86}], "agreement": {"margin": 0.1, "all methods": {"on_each_member's_sign": {"agree": 2, "disagree": 0}, "on_each_pair's_order": {"agree": 0, "disagree": 0, "too_close_to_tell": 1}}, "RPBE against r²SCAN": {"on_each_member's_sign": {"agree": 2, "disagree": 0}, "on_each_pair's_order": {"agree": 0, "disagree": 0, "too_close_to_tell": 1}, "mean_difference": 0.09, "mean_absolute_difference_as_percent_of_the_mean_size": 0.0, "mean_absolute_difference_in_changes_between_members_as_percent_of_their_mean_size": null}, "PBEsol against r²SCAN": {"on_each_member's_sign": {"agree": 2, "disagree": 0}, "on_each_pair's_order": {"agree": 0, "disagree": 0, "too_close_to_tell": 1}, "mean_difference": 0.15, "mean_absolute_difference_as_percent_of_the_mean_size": 0.1, "mean_absolute_difference_in_changes_between_members_as_percent_of_their_mean_size": null}}}, {"quantity": "shift from the substrate's own line, of a surface atom that the species has changed, in eV", "methods_and_checks": ["Plane-wave PAW DFT in VASP 6.6.1, as the difference of total energies with and without a core hole, corrected on a surface for the hole's periodic images. Each functional takes the same structure, which r²SCAN+rVV10 in our DFT code relaxed, mostly from a learned potential's proposal. Each element's binding energies are tied to one measured line, so the functionals' agreement on their size shows little, and it's their changes between members that test them. The runs have a frozen core, and on our test molecules r²SCAN's 2p shifts of Al, Si, P and S were on average 6 to 7% larger than all-electron PySCF's, by up to 0.6 eV, and some metals' were off by as large a share or more. A small shift whose initial- and final-state parts nearly cancel can be off by a larger one. A member with unlike atoms of an element gives the sort that its note names. Unless the quantity names an element, that atom can be of another element from one member to the next, as the one that binds comes first. Outside metals each face has its own zero, its vacuum level, so a change of binding energy between faces includes that of their potentials, and spectra wouldn't show it as it stands. Members can differ in their site and coverage, and their own records have the known errors."], "members": [{"member": "MoCl₅", "note": "4f7/2 of surface Ir bonded to 9 Ir, and to Mo of the species; its sort is unchecked against measurements", "r²SCAN": 0.06, "RPBE": 0.04, "PBEsol": 0.04}, {"member": "MoO₂Cl₂", "note": "4f7/2 of surface Ir bonded to 9 Ir, and to O of the species; its sort is unchecked against measurements", "r²SCAN": -0.14, "RPBE": -0.14, "PBEsol": -0.13}], "agreement": {"margin": 0.1, "all methods": {"on_each_member's_sign": {"agree": 1, "disagree": 0, "too_close_to_tell": 1}, "on_each_pair's_order": {"agree": 1, "disagree": 0}}, "RPBE against r²SCAN": {"on_each_member's_sign": {"agree": 1, "disagree": 0, "too_close_to_tell": 1}, "on_each_pair's_order": {"agree": 1, "disagree": 0}, "mean_difference": -0.01, "mean_absolute_difference_as_percent_of_the_mean_size": null, "mean_absolute_difference_in_changes_between_members_as_percent_of_their_mean_size": 10.0}, "PBEsol against r²SCAN": {"on_each_member's_sign": {"agree": 1, "disagree": 0, "too_close_to_tell": 1}, "on_each_pair's_order": {"agree": 1, "disagree": 0}, "mean_difference": -0.005, "mean_absolute_difference_as_percent_of_the_mean_size": null, "mean_absolute_difference_in_changes_between_members_as_percent_of_their_mean_size": 15.0}}}]}